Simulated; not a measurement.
{"formula": "TeO2", "space_group": "C2/c", "property": "Seebeck coefficient against doping and temperature", "of": {"carriers": "holes"}, "method": {"name": "Boltzmann equation at a constant relaxation time, on HSE06's bands with spin–orbit coupling, as our own script fitted them to its levels and r²SCAN's", "program": "The DFT code and BoltzTraP2 26.3.1"}, "notes": ["BoltzTraP2 interpolated the bands from 501 k-points that symmetry leaves distinct, and misses further points near the edges by about 1 meV.", "Each mass is that of one parabolic band with as many holes and the same conductivity or Seebeck coefficient.", "The values without an axis are for grains of all orientations side by side. In so low a symmetry the axes are the conductivity's principal ones, which are found anew at each doping and temperature.", "While one sign of carrier conducts, the coefficient depends on how the relaxation time changes with energy, and not on its length. The second set of values has scattering in proportion to the density of states, which in doped crystals missed measurements by more, nearly always falling short, and sometimes had the wrong sign.", "The highest power factor is sought among the dopings of 10¹⁷ to 10²¹ per cm³ that give the coefficient the carriers' own sign, and leave the Fermi level within 0.5 eV of the gap.", "Doping only moves the Fermi level in the static crystal's bands, which is crude at 10²¹ per cm³. Phonon drag and polarons are left out, and whether the crystal can be so doped or so heated isn't calculated.", "The remaining notes are on the crystal's structure and ground state.", "The gap in r²SCAN+rVV10 is typically 20 to 30% too narrow, by our tests."], "caution": "Some of these results are doubtful; see the notes after them.", "structure": {"cell": {"a": 7.236, "b": 4.925, "c": 5.256, "beta": 101}, "sites": [["Te", "4e", 0, 0.1785, 0.25], ["O", "8f", 0.1559, 0.0791, 0.6155]], "relaxed_in": "r²SCAN+rVV10", "starting_structure": "a calculated one from the Alexandria database"}, "values": {"net_doping_per_cm3": [1e+18, 1e+19, 1e+20, 1e+21], "seebeck_coefficient_microvolt_per_K": {"300 K": [517, 321, 143, 41], "600 K": [612, 415, 225, 82], "900 K": [672, 474, 280, 118]}, "seebeck_coefficient_with_scattering_by_density_of_states_microvolt_per_K": {"300 K": [463, 269, 100, 15], "600 K": [554, 357, 169, 35], "900 K": [607, 409, 216, 57]}, "seebeck_coefficient_by_axis_microvolt_per_K": {"best conducting": {"300 K": [519, 323, 144, 42], "600 K": [615, 417, 227, 82], "900 K": [673, 476, 282, 118]}, "second": {"300 K": [513, 316, 138, 36], "600 K": [604, 406, 216, 75], "900 K": [662, 465, 271, 115]}, "third": {"300 K": [518, 322, 143, 44], "600 K": [614, 417, 227, 86], "900 K": [675, 477, 284, 123]}}, "conductivity_over_relaxation_time_1e18_per_ohm_m_s": {"300 K": [0.028, 0.28, 2.8, 23], "600 K": [0.026, 0.26, 2.6, 22], "900 K": [0.025, 0.24, 2.4, 21]}, "conductivity_over_relaxation_time_by_axis_1e18_per_ohm_m_s": {"best conducting": {"300 K": [0.056, 0.56, 5.5, 47], "600 K": [0.053, 0.53, 5.2, 46], "900 K": [0.05, 0.5, 4.9, 43]}, "second": {"300 K": [0.017, 0.17, 1.6, 12], "600 K": [0.015, 0.15, 1.5, 11], "900 K": [0.014, 0.14, 1.3, 11]}, "third": {"300 K": [0.012, 0.12, 1.1, 9.6], "600 K": [0.011, 0.11, 1.1, 9.4], "900 K": [0.01, 0.1, 1.0, 9.0]}}, "fermi_level_below_the_valence_band_top_eV": {"300 K": [-0.09, -0.03, 0.05, 0.26], "600 K": [-0.24, -0.12, 0.02, 0.25], "900 K": [-0.41, -0.23, -0.04, 0.22]}, "conductivity_mass_in_electron_masses": {"300 K": [0.99, 1.0, 1.0, 1.2], "600 K": [1.1, 1.1, 1.1, 1.3], "900 K": [1.1, 1.2, 1.2, 1.3]}, "seebeck_mass_in_electron_masses": {"300 K": [1.2, 1.2, 1.2, 1.4], "600 K": [1.3, 1.3, 1.3, 1.4], "900 K": [1.3, 1.3, 1.3, 1.5]}, "highest_power_factor_over_relaxation_time_1e10_W_per_m_K2_s": {"300 K": 5.6, "600 K": 16, "900 K": 29}, "doping_at_that_power_factor_per_cm3": {"300 K": 1e+20, "600 K": 4e+20, "900 K": 8e+20}, "seebeck_coefficient_at_that_power_factor_microvolt_per_K": {"300 K": 130, "600 K": 131, "900 K": 129}, "gap_of_these_bands_eV": 3.72}, "ground_state": {"method": "r²SCAN+rVV10", "program": "dft", "energy_above_hull_meV_per_atom": 11, "magnetic_order": "none"}, "notes_on_the_results": {"notes": ["The bands are r²SCAN's, corrected by a fit to HSE06's own levels at 71 k-points. Near the edges the fit misses a point that is left out of it by about 6 meV, on average.", "The bands have a gap of 3.72 eV, against a gap of 2.99 eV in r²SCAN with spin–orbit coupling.", "Within 0.3 eV of their top, the valence bands have maxima at Γ (one valley).", "The remaining notes are on the crystal's structure and ground state.", "The crystal lies 11 meV per atom above another structure of this formula, a measured one (COD 1530871) in space group P4_32_12, whose strongest bonds, judged by their lengths, form a three-dimensional network."], "on_the_method": {"known_error": "In our only tests with gaps over 1 eV in r²SCAN, on three oxides and TiCoSb, whose gaps reach 2.2 eV, it fell short of all 14 measured coefficients, typically by a third."}}, "run_times": {"this_property": ["r²SCAN single point, 2 runs (6 atoms): 4 s (128 k-points) and 5 s (400 k-points) on 4 vCPUs (AMD EPYC).", "r²SCAN single point with band energies, 3 runs (6 atoms, 128 k-points): from 5 s (bands at 58 k-points) to 10 s (bands at 180 k-points) on 4 vCPUs (AMD EPYC), summing to 20 s.", "r²SCAN+SOC single point with band energies, 6 runs (6 atoms, 128 k-points): from 5 s (bands at 46 k-points) to 11 s (bands at 139 k-points) on 16 vCPUs (AMD EPYC), summing to 56 s.", "r²SCAN+SOC single point with band energies (6 atoms, 128 k-points, bands at 4 k-points): 22 s on 4 vCPUs (AMD EPYC).", "Gaussian-process model of a hybrid's correction to the bands, 3 runs: 1 s each on 4 vCPUs (AMD EPYC), summing to 3 s.", "HSE06+SOC single point with band energies, 2 runs (6 atoms, 75 k-points, light settings): 48 s (bands at 20 k-points) and 67 s (bands at 27 k-points) on 16 vCPUs (AMD EPYC).", "BoltzTraP2, band interpolation and Boltzmann transport (6 atoms, 4 bands, 501 irreducible k-points): 7 s on 4 vCPUs (AMD EPYC).", "BoltzTraP2, band interpolation and search for valleys (6 atoms, 4 bands, 501 irreducible k-points): 6 s on 4 vCPUs (AMD EPYC).", "Together these used 50 vCPU-minutes."]}}